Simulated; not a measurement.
{"step": "Ir(CH2CHCH2)(CO)3* → Ir(CH2CHCH2)(CO)2* + CO*", "face": "Ir(111)", "about": "Part of a network of reactions for the thermal atomic layer deposition of Ir on itself. The slab was cut from the crystal at rev-vdW-DF2's lattice (a = 3.859 Å), and is 11.1 Å thick, with its lowest 67% of atoms held. In rev-vdW-DF2's tests of this slab with Cl, CO and an adatom, a finer k-mesh than the energies' moved an energy of adsorption by up to 0.02 eV (1.0%), a wider cell (where the site was the same) by 0.05 eV (2.3%), and more held layers by 0.06 eV (2.9%), where the percentages are of those energies' mean size.", "method": "Plane-wave PAW DFT in our DFT code. rev-vdW-DF2 made the structures and vibrations, from starts that learned potentials proposed, and r²SCAN+rVV10, optB88-vdW and RPBE are single points on those structures. optB88-vdW is close kin to rev-vdW-DF2, so their agreement shows little, and RPBE has no dispersion, so it binds large fragments too weakly. A star marks what is adsorbed. Each fragment is alone in its cell on a clean face, where a film that grows is crowded and rough. Energies are electronic, with no zero-point energy unless they say so. The slab is Ir150, with its lowest 100 atoms held, in a cell of 1.61 nm² by 30 Å, with a dipole correction. Its k-mesh is 2×2 shifted for structures and 3×3 shifted for energies, which are extrapolated from a Gaussian smearing of 0.2 eV. Each energy had a search for lower electronic states. rev-vdW-DF2's also tested for a magnet, and the other methods have spin only where it found one. Wavenumbers are with the slab held still, so by the reduced mass the stretch of a bond to one of its atoms is too low, by up to about half where that atom is much the lighter. Reactants and products are each at their lowest found, and apart, from runs that aren't among those timed here. For a metal complex that any cycle doses, a whole silane, H2, O2, O3 and N2O, that is only among the forms in which it lands from the gas. Free molecules and solids were relaxed in rev-vdW-DF2 too, in cells and meshes of their own, and each method has one cutoff for them and the slab. Atoms count as bonded within 1.22 times the sum of their covalent radii plus 0.1 Å, and hollows of different stacking aren't told apart.", "search": "The learned potential PET-MAD began 18 scans and 40 guesses with the bonds half made, and refined the lowest, which it also tried at 24 other places. Another learned potential climbed from 32 copies of the lowest tops. DFT tried 3 of the lowest paths, and a lower one may exist. Moves between sites and conformers are taken to be faster than the step. One calculator jumped between all these structures, which is the likely cause of any warning on its trajectory's energy.", "known_errors": ["Against 15 barriers of small molecules on Ru, Rh, Ir and NiAl, derived from measurements (three are those of functionals that match molecular beams, one of them RPBE), the mean absolute error was 0.41 eV (46% of the mean size) in rev-vdW-DF2, 0.50 (55%) in r²SCAN+rVV10, 0.35 (39%) in optB88-vdW and 0.16 (18%) in RPBE. On average rev-vdW-DF2 put the 7 from the gas 0.56 eV (77%) too low, the 5 splittings on the surface 0.29 eV (31%) too low and the 3 recombinations 0.28 eV (22%) too high. In rev-vdW-DF2, 29 differences between them of over 0.2 eV (0.87 on average) were 58% off, and 86% had the right sign. So rev-vdW-DF2 missed our pass mark (0.2 eV and 25%, with differences under 50% off and 85% right in sign). RPBE met it. Trends between faces are barely tested. No measured case had a halogen, a precursor or a large ligand, or was on Mo or a silicide.", "In all 26 whole reactions that were checked against tabulated enthalpies (of metal halides, carbonyls and RuO₄), all four methods put the way from the gaseous precursor to the film too far uphill, by a mean 1.6 to 1.9 eV a molecule (47% to 57% of the mean size). Their spread doesn't show this error, and how it's shared among the steps is unknown.", "A random 162 steps were searched again on PET-MAD alone, about three times as hard and from another seed. In rev-vdW-DF2 its top was over 0.1 eV lower (about 14% of a typical barrier) in 24, and that much higher in 11. Only 10 of the lower ones were converged saddles that lead to the products, and those were at most 0.5 eV lower.", "As a test of the program alone, VASP made r²SCAN+rVV10 single points on the same structures for 1099 steps of smaller fragments without spin. Its barriers differed from our DFT code's by a mean 0.004 eV (0.6% of their mean size), and by at most 0.03."], "outcome": "The top is a saddle that was converged on DFT's forces, with a negative curvature along its mode. DFT relaxations from its two sides gave the structures before and after it. Those could stop at 0.05 eV/Å, so either may be a shelf and no true minimum. The Ir–O distance is already 2.39 Å in the minimum before this saddle, as such a bond is stretched in the reactant too.", "top_above_the_reactants_eV": {"rev-vdW-DF2": 0.07, "r²SCAN+rVV10": 0.09, "optB88-vdW": 0.05, "RPBE": 0.0, "range": "0.09 eV, of values near zero (0.04 eV without RPBE)"}, "top_above_the_free_molecule_eV": {"rev-vdW-DF2": -3.84, "r²SCAN+rVV10": -4.48, "optB88-vdW": -3.73, "RPBE": -1.8, "range": "2.68 eV, 77% of their mean size (0.75 eV without RPBE)", "signs": "agree"}, "reaction_energy_eV": {"rev-vdW-DF2": -0.74, "r²SCAN+rVV10": -0.82, "optB88-vdW": -0.81, "RPBE": -1.06, "range": "0.32 eV, 37% of their mean size (0.08 eV without RPBE)", "signs": "agree"}, "rates": {"about": "By transition-state theory, at kT/h over the highest in free energy of the top and the two sides, with no tunnelling, diffusion or count of equivalent paths. Where two fragments meet, a constant is per site, and is to be multiplied by both coverages. The adsorbate's atoms vibrate harmonically on a rigid slab, with imaginary modes and those under 50 cm⁻¹ raised to that, which understates the entropy of what is loosely bound.", "°C": [200, 300, 400], "forward": {"rev-vdW-DF2_zero_point_change_to_the_top_eV": -0.02, "rev-vdW-DF2_prefactor_over_the_top_at_300_°C_per_s": "8.7e+12", "log10_rate_constant_per_s": {"rev-vdW-DF2": [12.3, 12.5, 12.6], "r²SCAN+rVV10": [12.2, 12.3, 12.4], "optB88-vdW": [12.5, 12.6, 12.7], "RPBE": [13.0, 13.1, 13.1], "range": [0.8, 0.8, 0.7], "range_without_RPBE": [0.3, 0.3, 0.3]}}, "backward": {"rev-vdW-DF2_zero_point_change_to_the_top_eV": -0.02, "rev-vdW-DF2_prefactor_over_the_top_at_300_°C_per_s": "1.0e+12", "log10_rate_constant_per_s": {"rev-vdW-DF2": [3.5, 5.0, 6.1], "r²SCAN+rVV10": [2.6, 4.2, 5.4], "optB88-vdW": [3.0, 4.6, 5.7], "RPBE": [0.8, 2.8, 4.2], "range": [2.7, 2.2, 1.9], "range_without_RPBE": [0.9, 0.8, 0.7]}}, "from_the_gas": {"about": "Of an ideal gas that is trapped at every collision, and then either leaves or takes this step, on 15 sites a nm².", "collisions_per_site_and_s_at_10_Pa": [4500.0, 4100.0, 3800.0], "log10_chance_per_collision": {"rev-vdW-DF2": [0.0, 0.0, 0.0], "r²SCAN+rVV10": [0.0, 0.0, 0.0], "optB88-vdW": [0.0, 0.0, 0.0], "RPBE": [0.0, 0.0, 0.0], "range": [0.0, 0.0, 0.0], "range_without_RPBE": [0.0, 0.0, 0.0]}}}, "in_rev-vdW-DF2": {"apart": {"Ir(CH2CHCH2)(CO)3*": "Ir to 3 Ir; C to 1 Ir (×2); C to 3 Ir", "Ir(CH2CHCH2)(CO)2*": "Ir to 3 Ir; C to 1 Ir (×2)", "CO*": "C to 1 Ir"}, "along_the_path": {"before": {"eV_against_the_top_on_the_structures_mesh": -0.07, "parting_Ir1–O15_Å": 2.39, "bonded": "Ir to 3 Ir; C to 1 Ir (×2); C to 3 Ir"}, "top": {"eV_against_the_top_on_the_structures_mesh": 0.0, "parting_Ir1–O15_Å": 2.81, "bonded": "Ir to 3 Ir; C to 1 Ir (×2); C to 3 Ir"}, "after": {"eV_against_the_top_on_the_structures_mesh": -0.2, "parting_Ir1–O15_Å": 3.79, "bonded": "Ir to 3 Ir; C to 1 Ir (×2); C to 2 Ir"}}, "at_the_top": {"bonds_to_the_slab_Å": {"Ir1–Ir(s)": [2.7, 2.76, 2.76], "C10–Ir(s)": [1.98], "C12–Ir(s)": [2.0], "C14–Ir(s)": [2.02, 2.04, 2.43]}, "own_bonds_Å": {"Ir1–C2": 2.25, "Ir1–C5": 2.19, "C2–C5": 1.41, "Ir1–C7": 2.19, "C5–C7": 1.43, "Ir1–C10": 2.12, "C10–O11": 1.18, "Ir1–C12": 1.99, "C12–O13": 1.19, "C14–O15": 1.21}, "bader_charge_e": -0.36, "bader_charges_e": {"Ir1": 0.47, "C2": -0.09, "C5": -0.06, "C7": -0.11, "C10": 0.82, "O11": -1.08, "C12": 0.82, "O13": -1.1, "C14": 0.67, "O15": -1.08}, "work_function_eV": {"clean": 5.75, "with_it": 5.31}, "d_band_centre_of_the_bonded_atoms_when_clean_eV": -2.13, "largest_move_of_a_slab_atom_Å": 0.28, "wavenumbers_cm-1": "112i 43 51 56 67 104 109 145 151 188 226 255 259 319 349 376 379 388 415 433 447 458 478 531 568 794 802 911 951 963 983 1015 1197 1221 1391 1455 1488 1635 1752 1809 3029 3052 3102 3117 3146", "structure_Å": "Ir1 0.00 0.00 2.34; C2 -0.32 0.33 4.54; H3 0.00 1.29 4.95; H4 -1.38 0.09 4.65; C5 0.63 -0.68 4.32; H6 1.69 -0.48 4.52; C7 0.26 -1.81 3.55; H8 1.04 -2.50 3.22; H9 -0.73 -2.26 3.67; C10 -0.19 2.10 2.23; O11 -0.28 2.96 3.03; C12 -1.90 -0.51 2.10; O13 -2.80 -0.68 2.86; C14 2.93 0.36 1.46; O15 2.77 0.36 2.66; Ir(s) 1.25 -0.66 0.04; Ir(s) -0.13 1.82 0.27; Ir(s) -1.54 -0.63 0.14; Ir(s) 4.02 -0.63 0.08; Ir(s) 2.65 1.81 0.05"}}, "notes": ["Whatever has over nine atoms other than H is in a wider cell than the rest. Each energy is taken against its own cell's clean slab."], "doubts": ["Some of these results are doubtful; see the notes after them."], "notes_on_the_results": {"doubts": ["Ir(CH2CHCH2)(CO)3* has a ligand that touches its Ir only by another atom than the usual C, which is 2.81 Å away.", "Ir(CH2CHCH2)(CO)3* is 0.35 eV higher in rev-vdW-DF2 in the lowest pose found with no bond past the usual limit.", "On PET-MAD the molecule broke as it landed in 58 of 112 tries, so it probably also has a faster way to split than this one."]}, "run_times": ["a search for a fragment's poses with the learned potential PET-MAD (165 atoms): 4,742 s on 16 vCPUs (AMD EPYC).", "a search for a step's saddles with the learned potential PET-MAD (165 atoms): 3,386 s on 16 vCPUs (AMD EPYC).", "rev-vdW-DF2 search for a saddle and its ends in our DFT code, with the learned potential PET-MAD choosing the steps, 4 runs (165 atoms): 582 to 3,289 s each on 16 vCPUs (AMD EPYC).", "rev-vdW-DF2 relaxation of a slab in our DFT code (150 atoms): 177 s on 16 vCPUs (AMD EPYC).", "a run of our DFT code that needed more memory, 2 runs (150 to 165 atoms): 260 to 388 s each on 16 vCPUs (AMD EPYC).", "rev-vdW-DF2 single point on a slab in our DFT code, with a search for lower electronic states, 2 runs (150 to 165 atoms): 962 to 1,085 s each on 32 vCPUs (AMD EPYC).", "r²SCAN+rVV10 single point on a slab in our DFT code, with a search for lower electronic states, 2 runs (150 to 165 atoms): 475 to 1,757 s each on 16 vCPUs (AMD EPYC, Intel Xeon).", "optB88-vdW single point on a slab in our DFT code, with a search for lower electronic states, 2 runs (150 to 165 atoms): 189 to 252 s each on 16 vCPUs (AMD EPYC).", "RPBE single point on a slab in our DFT code, with a search for lower electronic states, 2 runs (150 to 165 atoms): 123 to 256 s each on 16 vCPUs (AMD EPYC, Intel Xeon).", "rev-vdW-DF2 single point on a slab in our DFT code, with a search for lower electronic states (150 atoms): 111 s on 16 vCPUs (AMD EPYC).", "searches for saddles and their ends with a learned potential, and not DFT (165 atoms): 22 s on one shared H100.", "rev-vdW-DF2 force constants of an adsorbate by finite differences in our DFT code, 3 runs (165 atoms): 1,786 to 2,489 s each on 16 vCPUs (AMD EPYC)."]}